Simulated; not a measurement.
{"step": "star-C4* → CCC* + C*", "abbreviations": {"star-C4": "three bare carbon atoms around a fourth, C4"}, "face": "Ir(211)", "about": "Part of a survey of atoms and small clusters of C, B, Si and P, some with N or O, which a precursor or co-reactant might leave in the thermal atomic layer deposition of Ir on itself. The slab was cut from the crystal at rev-vdW-DF2's lattice (a = 3.859 Å), and is 8.5 Å thick, with its lowest 50% of atoms held. It has (111) terraces three atoms wide, between (100) steps. In rev-vdW-DF2's tests of this slab with Cl, CO and an adatom, a finer k-mesh than the energies' moved an energy of adsorption by up to 0.008 eV (0.4%), a wider cell (where the site was the same) by 0.009 eV (0.5%), and more held layers by 0.02 eV (1.2%), where the percentages are of those energies' mean size.", "method": "Plane-wave PAW DFT in our DFT code. rev-vdW-DF2 made the structures and vibrations, from starts that learned potentials proposed, and r²SCAN+rVV10, optB88-vdW and RPBE are single points on those structures. optB88-vdW is close kin to rev-vdW-DF2, so their agreement shows little, and RPBE has no dispersion, so it binds large fragments too weakly. A star marks what is adsorbed. Each fragment is alone in its cell on a clean face, where a film that grows is crowded and rough. Energies are electronic, with no zero-point energy unless they say so. The slab is Ir72, with its lowest 36 atoms held, in a cell of 1.09 nm² by 22.5 Å, with a dipole correction. Its k-mesh is 2×2 shifted for structures and 3×3 shifted for energies, which are extrapolated from a Gaussian smearing of 0.2 eV. Each energy had a search for lower electronic states. rev-vdW-DF2's also tested for a magnet, and the other methods have spin only where it found one. Wavenumbers are with the slab held still, so by the reduced mass the stretch of a bond to one of its atoms is too low, by up to about half where that atom is much the lighter. Reactants and products are each at their lowest found, and apart, from runs that aren't among those timed here. Atoms count as bonded within 1.22 times the sum of their covalent radii plus 0.1 Å, and hollows of different stacking aren't told apart.", "search": "The learned potential PET-MAD began 18 scans and 40 guesses with the bonds half made, and refined the lowest, which it also tried at 24 other places. Another learned potential climbed from 32 copies of the lowest tops. DFT tried 3 of the lowest paths, and a lower one may exist. Moves between sites and conformers are taken to be faster than the step. One calculator jumped between all these structures, which is the likely cause of any warning on its trajectory's energy.", "known_errors": ["Against 15 barriers of small molecules on Ru, Rh, Ir and NiAl, derived from measurements (three are those of functionals that match molecular beams, one of them RPBE), the mean absolute error was 0.41 eV (46% of the mean size) in rev-vdW-DF2, 0.50 (55%) in r²SCAN+rVV10, 0.35 (39%) in optB88-vdW and 0.16 (18%) in RPBE. On average rev-vdW-DF2 put the 7 from the gas 0.56 eV (77%) too low, the 5 splittings on the surface 0.29 eV (31%) too low and the 3 recombinations 0.28 eV (22%) too high. In rev-vdW-DF2, 29 differences between them of over 0.2 eV (0.87 on average) were 58% off, and 86% had the right sign. So rev-vdW-DF2 missed our pass mark (0.2 eV and 25%, with differences under 50% off and 85% right in sign). RPBE met it. Trends between faces are barely tested. No measured case had a halogen, a precursor or a large ligand, or was on Mo or a silicide.", "No measured case had B, Si, P, a bare cluster or a C–C scission, and the error in an energy of formation grows with each atom.", "A random 162 steps were searched again on PET-MAD alone, about three times as hard and from another seed. In rev-vdW-DF2 its top was over 0.1 eV lower (about 14% of a typical barrier) in 24, and that much higher in 11. Only 10 of the lower ones were converged saddles that lead to the products, and those were at most 0.5 eV lower.", "As a test of the program alone, VASP made r²SCAN+rVV10 single points on the same structures for 1099 steps of smaller fragments without spin. Its barriers differed from our DFT code's by a mean 0.004 eV (0.6% of their mean size), and by at most 0.03."], "outcome": "The top is a saddle that was converged on DFT's forces, with a negative curvature along its mode. DFT relaxations from its two sides gave the structures before and after it. Those could stop at 0.05 eV/Å, so either may be a shelf and no true minimum.", "top_above_the_reactants_eV": {"rev-vdW-DF2": 0.77, "r²SCAN+rVV10": 0.69, "optB88-vdW": 0.95, "RPBE": 0.93, "range": "0.26 eV, 31% of their mean size (0.26 eV without RPBE)"}, "reaction_energy_eV": {"rev-vdW-DF2": -0.87, "r²SCAN+rVV10": -1.09, "optB88-vdW": -0.75, "RPBE": -0.77, "range": "0.34 eV, 39% of their mean size (0.34 eV without RPBE)", "signs": "agree"}, "rates": {"about": "By transition-state theory, at kT/h over the highest in free energy of the top and the two sides, with no tunnelling, diffusion or count of equivalent paths. Where two fragments meet, a constant is per site, and is to be multiplied by both coverages. The adsorbate's atoms vibrate harmonically on a rigid slab, with imaginary modes and those under 50 cm⁻¹ raised to that, which understates the entropy of what is loosely bound.", "°C": [200, 300, 400], "forward": {"rev-vdW-DF2_zero_point_change_to_the_top_eV": -0.1, "rev-vdW-DF2_prefactor_over_the_top_at_300_°C_per_s": "2.7e+13", "log10_rate_constant_per_s": {"rev-vdW-DF2": [6.1, 7.5, 8.4], "r²SCAN+rVV10": [7.0, 8.2, 9.1], "optB88-vdW": [4.3, 6.0, 7.2], "RPBE": [4.5, 6.1, 7.3], "range": [2.7, 2.2, 1.9], "range_without_RPBE": [2.7, 2.2, 1.9]}}, "backward": {"rev-vdW-DF2_zero_point_change_to_the_top_eV": -0.05, "rev-vdW-DF2_prefactor_over_the_top_at_300_°C_per_s": "1.3e+13", "log10_rate_constant_per_s": {"rev-vdW-DF2": [-3.8, -0.8, 1.3], "r²SCAN+rVV10": [-5.3, -2.1, 0.2], "optB88-vdW": [-4.4, -1.3, 0.9], "RPBE": [-4.5, -1.4, 0.8], "range": [1.5, 1.3, 1.1], "range_without_RPBE": [1.5, 1.3, 1.1]}}}, "in_rev-vdW-DF2": {"apart": {"star-C4*": "C to 2 Ir (×2); C to 1 Ir; C to 3 Ir", "C*": "C to 3 Ir", "CCC*": "C to 3 Ir; C to 2 Ir (×2)"}, "along_the_path": {"before": {"eV_against_the_top_on_the_structures_mesh": -0.7, "parting_C1–C2_Å": 1.51, "bonded": "C to 4 Ir; C to 1 Ir; C to 3 Ir; C to 2 Ir"}, "top": {"eV_against_the_top_on_the_structures_mesh": 0.0, "parting_C1–C2_Å": 2.06, "bonded": "C to 3 Ir (×2); C to 2 Ir (×2)"}, "after": {"eV_against_the_top_on_the_structures_mesh": -0.53, "parting_C1–C2_Å": 2.63, "bonded": "C to 3 Ir (×2); C to 2 Ir (×2)"}}, "at_the_top": {"bonds_to_the_slab_Å": {"C1–Ir(s)": [1.92, 2.02, 2.21], "C2–Ir(s)": [2.32, 2.33], "C3–Ir(s)": [2.0, 2.02, 2.16], "C4–Ir(s)": [1.97, 2.02]}, "own_bonds_Å": {"C2–C3": 1.42, "C2–C4": 1.4}, "bader_charge_e": -1.13, "bader_charges_e": {"C1": -0.4, "C2": -0.12, "C3": -0.31, "C4": -0.29}, "work_function_eV": {"clean": 5.53, "with_it": 5.56}, "d_band_centre_of_the_bonded_atoms_when_clean_eV": -2.1, "largest_move_of_a_slab_atom_Å": 0.25, "wavenumbers_cm-1": "303i 236 251 317 377 432 496 502 547 631 986 1279", "structure_Å": "C1 0.00 0.00 0.42; C2 -1.02 1.75 0.79; C3 -0.05 2.67 0.31; C4 -2.41 1.68 0.91; Ir(s) 1.32 0.04 -1.11; Ir(s) -0.11 -1.88 0.07; Ir(s) -2.18 -0.15 0.08; Ir(s) -0.76 1.76 -1.51; Ir(s) -0.43 4.39 -0.63; Ir(s) 1.77 2.61 -0.56; Ir(s) -4.20 1.73 0.12"}}, "doubts": ["Some of these results are doubtful; see the notes after them."], "notes_on_the_results": {"doubts": ["star-C4* moves an atom of the slab by 1.18 Å, so it doesn't simply lie on the face as that was cut."]}, "run_times": ["a search for a fragment's poses with the learned potential PET-MAD (76 atoms): 398 s on 16 vCPUs (AMD EPYC).", "a search for a step's saddles with the learned potential PET-MAD (76 atoms): 453 s on 16 vCPUs (Intel Xeon).", "rev-vdW-DF2 search for a saddle and its ends in our DFT code, with the learned potential PET-MAD choosing the steps (76 atoms): 661 s on 16 vCPUs (AMD EPYC).", "rev-vdW-DF2 relaxation of a slab in our DFT code (72 atoms): 37 s on 16 vCPUs (AMD EPYC).", "rev-vdW-DF2 single point on a slab in our DFT code, with a search for lower electronic states, 3 runs (72 to 76 atoms): 26 to 402 s each on 16 vCPUs (AMD EPYC).", "r²SCAN+rVV10 single point on a slab in our DFT code, with a search for lower electronic states, 2 runs (72 to 76 atoms): 165 to 301 s each on 16 vCPUs (AMD EPYC, Intel Xeon).", "optB88-vdW single point on a slab in our DFT code, with a search for lower electronic states, 2 runs (72 to 76 atoms): 40 to 149 s each on 16 vCPUs (AMD EPYC, Intel Xeon).", "RPBE single point on a slab in our DFT code, with a search for lower electronic states, 2 runs (72 to 76 atoms): 47 to 114 s each on 16 vCPUs (AMD EPYC, Intel Xeon).", "searches for saddles and their ends with a learned potential, and not DFT (76 atoms): 15 s on one shared H100.", "rev-vdW-DF2 force constants of an adsorbate by finite differences in our DFT code (76 atoms): 891 s on 16 vCPUs (Intel Xeon)."]}